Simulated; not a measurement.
{"formula": "Mg14AlSn", "space_group": "Amm2", "property": "electric field gradients and quadrupole couplings", "method": {"name": "r²SCAN", "program": "dft", "known_error": "In our tests on 74 crystals, 83 quadrupole couplings of various elements lay typically 10% from the measured ones, and within 25% four times in five, though small ones can be far off."}, "notes": ["The gradients are for atoms at rest. Vzz is the tensor's principal value of largest size. A coupling is the size of eQVzz/h, for the isotope's tabulated quadrupole moment Q (Stone, IAEA, INDC(NDS)-0833, 2021). A site's number counts its element's sites in the structure's order.", "Spin–orbit coupling is left out, which can move the gradients at and beside Sn. In our tests it moved some heavy elements' by next to nothing, and Bi's in Bi₂Se₃ by over half."], "caution": "Some of these results are doubtful; see the notes after them.", "values": {"sites": {"Mg1": {"Vzz_1e21_V_per_m2": null}, "Mg2": {"Vzz_1e21_V_per_m2": null}, "Mg3": {"Vzz_1e21_V_per_m2": 0.36, "asymmetry": 0.5, "isotope": "25Mg", "quadrupole_coupling_size_MHz": 1.72, "highest_NQR_line_MHz": 0.494}, "Mg4": {"Vzz_1e21_V_per_m2": 0.14, "asymmetry": 0.63, "isotope": "25Mg", "quadrupole_coupling_size_MHz": 0.654, "highest_NQR_line_MHz": 0.184}, "Mg5": {"Vzz_1e21_V_per_m2": 0.25, "asymmetry": 0.46, "isotope": "25Mg", "quadrupole_coupling_size_MHz": 1.2, "highest_NQR_line_MHz": 0.348}, "Mg6": {"Vzz_1e21_V_per_m2": 0.42, "asymmetry": 0.96, "isotope": "25Mg", "quadrupole_coupling_size_MHz": 2.04, "highest_NQR_line_MHz": 0.543}, "Mg7": {"Vzz_1e21_V_per_m2": -0.25, "asymmetry": 0.95, "isotope": "25Mg", "quadrupole_coupling_size_MHz": 1.2, "highest_NQR_line_MHz": 0.321}, "Al": {"Vzz_1e21_V_per_m2": 1.43, "asymmetry": 0.1, "Vzz_axis": "along b (towards a neighbouring Sn)", "isotope": "27Al", "quadrupole_coupling_size_MHz": 5.07, "highest_NQR_line_MHz": 1.52}, "Sn": {"Vzz_1e21_V_per_m2": 2.66, "asymmetry": 0.93}}}, "structure": {"cell": {"a": 10.233, "b": 6.362, "c": 10.89}, "sites": [["Mg", "2a", 0, 0, 0], ["Mg", "2a", 0, 0, 0.4995], ["Mg", "4c", 0.249, 0, 0.6692], ["Mg", "4c", 0.2531, 0, 0.1675], ["Mg", "4d", 0, 0.2492, 0.2513], ["Mg", "4e", 0.5, 0.2497, 0.7501], ["Mg", "8f", 0.2558, 0.2462, 0.919], ["Al", "2b", 0.5, 0, 0.0038], ["Sn", "2b", 0.5, 0, 0.5024]], "relaxed_in": "r²SCAN", "starting_structure": "a calculated one from the Alexandria database"}, "ground_state": {"method": "r²SCAN", "program": "dft", "energy_above_hull_meV_per_atom": 49, "magnetic_order": "none"}, "notes_on_the_results": {"notes": ["In 10²¹ V/m², Vzz comes out as −0.1 (asymmetry 0.54) at Mg1 and −0.07 (asymmetry 0.84) at Mg2. That isn't given as a value, since it changes much with the k-points.", "At Al, a coarser mesh of k-points changes the gradient by 9%.", "By Löwdin's projections, Al's p orbital along the axis of Vzz holds 0.79 electrons, and the two across it 1.20 each on average. These counts move charge from anions to cations, so they compare only between sites with like neighbours, and to about 0.03 electron. In our tests such counts followed large changes of a gradient, but not always those of about 10%.", "At Mg3, Mg4, Mg5, Mg6, Mg7 and Sn, a coarser mesh of k-points may change the gradient by up to a quarter, or by 0.04 × 10²¹ V/m² where it is small.", "Where the asymmetry is near 1, Vzz's sign and axis say little.", "The remaining notes are on the crystal's structure and ground state.", "Another structure of this formula, one from the Materials Project in space group P-6m2, lies 11 meV per atom below the crystal."]}, "run_times": {"this_property": ["r²SCAN single point with electric field gradients, 2 runs (16 atoms): 15 s (256 k-points) and 27 s (600 k-points) on 16 vCPUs (AMD EPYC).", "r²SCAN single point (16 atoms, 648 k-points): 49 s on 16 vCPUs (AMD EPYC).", "Together these used 24 vCPU-minutes."]}}